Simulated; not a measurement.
{"material": "amorphous DyLaO₃ on monolayer MoS₂", "family": "amorphous insulators on monolayer channels", "design": {"channel": "MoS2", "host": "Dy", "guest": "La", "share": 0.5, "nitrogen": 0}, "what": "one periodic stack of partly crystallised DyLaO₃ and monolayer MoS₂, with two interfaces", "formula": "Dy21La21Mo12H8O67S24", "method": "A stack is periodic, with one perfect trigonal prismatic sheet of 12 formula units between the two faces of a film of the insulator. The film was melted and quenched alone by the learned potential PET-MAD, with every mass set to 25 u, and four hydrogens on each face, which extra anions balance (two H₂O in an oxide). Restraints kept it within 21 Å, the anions apart, and each hydrogen on an anion near its face. That potential, with D3's dispersion, laid the sheet on the film and set the stack's height. Then r²SCAN+rVV10 relaxed its atoms for up to about eight steps at Γ, and r²SCAN at one other k-point lined up the sheet and the film's middle by the potentials at their atoms. The insulator's edges are medians over 6 cells of the glass alone, which PET-MAD quenched and r²SCAN relaxed. They are from PBE0 with 1/ε∞ of exact exchange, in one snapshot of PET-MAD's zero-point and 300 K vibrations. The sheet is cut from the 2H crystal, as r²SCAN+rVV10 relaxes that. Its edges are the free sheet's in HSE06, each moved as spin–orbit coupling moves r²SCAN's. The code is our DFT code, but for the crystal, the spin–orbit shifts and the glass's ε∞, which are VASP's.", "check_against_measurements": {"summary": "This method failed its check, against 20 barriers for holes by photoemission on MoS₂ and WS₂ of one or more layers. A change of insulator was 1.31 eV off (root mean square), where 0.5 was allowed and predicting no change gives 1.28. The values were 1.0 eV off, and the worst, one each of TiO₂ and ZnO, 2.5 eV. Three changes of channel on silica were 0.95 eV off, against 0.57. Six conduction edges by internal photoemission were from 0.4 eV too low to 1.4 eV too high. These figures are from before hydrogen was tethered to the anions in the melt. The channel's gap, which the barrier for electrons subtracts, is unchecked, as are the density, the permittivity and the bonds.", "properties": {}}, "known_limit": "Where our DFT code holds a lanthanide's 4f shell in the core, it uses pslibrary's PAW files with an added f projector. That projector was set by agreement with VASP, so a repeat in VASP isn't wholly independent.", "caveats": ["The barriers rest on the dipoles of the film's faces, which the potential and the assumed amount of hydrogen set, and the standard errors leave that out. The potential feels no long-range field, and nothing keeps a film unpolarised. So a stack's barriers are for the film's middle, between faces whose own can differ by 2 eV. An insulator that is grown on a sheet may meet it quite differently, and its screening of the sheet's gap isn't included.", "A stack has a gap if r²SCAN gives it over 0.3 eV at its one k-point. The others are averaged in, and the mean is unsound if they are the majority.", "The learned potential treated Dy as Y. DFT has Dy with its 4f shell in the core, so the edges leave out any 4f levels.", "By our own rule, a cell is partly crystallised if its cations' strongest Bragg peak is over half a perfect crystal's. Glassy ones have 0.15 to 0.4 of it, and some lie between.", "The hybrid's gaps of these glasses can miss those of real films by about 2 eV either way. Silica's is 9.9 eV against a measured 8.9 (Afanas'ev and Stesmans, 2000).", "The quick quench leaves defects in some films, such as molecules of water, or silicon with under four anions."], "this_stack": {"electron_barrier_ev": 3.612, "hole_barrier_ev": -0.422, "r2scan_gap_at_one_k_point_ev": 0.748}, "mean_of_all_stacks": {"electron_barrier_ev": 3.378, "hole_barrier_ev": -0.187, "percent_with_a_gap": 100.0}, "partly_crystallised": true, "strongest_bragg_peak_of_the_cations": 0.558, "closest_pair_across_without_hydrogen": {"atoms": "S–O", "angstrom": 2.84}, "hydrogens_on_no_anion": 0, "oxygens_with_two_or_more_hydrogens": 0, "quench_ps": 14.7, "structure_from_learned_potential": {"lattice_angstrom": [[11.0, 0.0, 0.0], [-5.5, 9.526, 0.0], [0.0, 0.0, 24.609]], "sites_fractional": [["Mo", 0.1647, 0.6734, 0.0548], ["S", 0.8334, 0.3436, 0.9901], ["S", 0.8324, 0.3419, 0.1168], ["Mo", 0.3332, 0.0096, 0.0557], ["S", 0.9993, 0.6741, 0.9917], ["S", 0.9976, 0.674, 0.1177], ["Mo", 0.1667, 0.1771, 0.0552], ["S", 0.8344, 0.8414, 0.989], ["S", 0.8297, 0.8417, 0.1156], ["Mo", 0.3334, 0.5081, 0.0532], ["S", 0.0037, 0.1764, 0.9901], ["S", 0.9978, 0.1743, 0.1169], ["Mo", 0.5, 0.8417, 0.0527], ["S", 0.1662, 0.509, 0.9905], ["S", 0.1655, 0.5058, 0.1168], ["Mo", 0.4996, 0.342, 0.0541], ["S", 0.1672, 0.0114, 0.9934], ["S", 0.1653, 0.0092, 0.1184], ["Mo", 0.666, 0.6751, 0.0522], ["S", 0.3322, 0.3398, 0.9909], ["S", 0.335, 0.3442, 0.1175], ["Mo", 0.8353, 0.0095, 0.0518], ["S", 0.4987, 0.6745, 0.9891], ["S", 0.501, 0.6754, 0.1157], ["Mo", 0.6672, 0.1781, 0.0527], ["S", 0.3294, 0.8422, 0.9924], ["S", 0.3345, 0.8415, 0.1173], ["Mo", 0.8322, 0.5079, 0.0537], ["S", 0.4965, 0.174, 0.9916], ["S", 0.5021, 0.1775, 0.1175], ["Mo", 0.9983, 0.8412, 0.0543], ["S", 0.6656, 0.5066, 0.9898], ["S", 0.6663, 0.5104, 0.1163], ["Mo", 0.9987, 0.3408, 0.0534], ["S", 0.6668, 0.0104, 0.9894], ["S", 0.67, 0.0131, 0.1136], ["O", 0.7389, 0.7274, 0.4114], ["Dy", 0.7168, 0.9653, 0.7377], ["La", 0.3352, 0.8755, 0.4951], ["La", 0.7249, 0.984, 0.5986], ["La", 0.2209, 0.1032, 0.4096], ["O", 0.3277, 0.9956, 0.7975], ["O", 0.6119, 0.3247, 0.5622], ["La", 0.3163, 0.109, 0.8751], ["O", 0.5313, 0.0085, 0.5632], ["O", 0.5444, 0.1816, 0.6751], ["O", 0.2625, 0.0438, 0.5112], ["Dy", 0.4094, 0.2728, 0.5197], ["O", 0.3505, 0.2238, 0.7437], ["Dy", 0.4911, 0.0952, 0.3427], ["O", 0.2592, 0.0647, 0.6444], ["O", 0.2133, 0.8063, 0.5819], ["O", 0.3307, 0.1562, 0.3177], ["Dy", 0.4698, 0.396, 0.2985], ["La", 0.896, 0.3536, 0.7798], ["O", 0.2952, 0.6497, 0.2346], ["O", 0.3427, 0.9647, 0.4076], ["O", 0.7398, 0.6702, 0.8342], ["O", 0.0606, 0.1448, 0.3585], ["Dy", 0.0754, 0.6537, 0.649], ["O", 0.1226, 0.7116, 0.4538], ["Dy", 0.1201, 0.137, 0.2776], ["O", 0.8927, 0.9267, 0.7459], ["O", 0.8953, 0.5396, 0.5888], ["La", 0.8419, 0.0353, 0.396], ["O", 0.5411, 0.8807, 0.6711], ["O", 0.7407, 0.9989, 0.4903], ["O", 0.1316, 0.8657, 0.8843], ["O", 0.4419, 0.8548, 0.873], ["O", 0.1425, 0.1111, 0.8301], ["O", 0.2496, 0.2875, 0.4651], ["O", 0.9406, 0.4424, 0.69], ["O", 0.9888, 0.0947, 0.5915], ["O", 0.8816, 0.2295, 0.8697], ["Dy", 0.7518, 0.3245, 0.6339], ["O", 0.5867, 0.6158, 0.2745], ["La", 0.8476, 0.3923, 0.3666], ["O", 0.4601, 0.4309, 0.8516], ["O", 0.3044, 0.6049, 0.7911], ["La", 0.9245, 0.9013, 0.8403], ["O", 0.4186, 0.8927, 0.3122], ["O", 0.0213, 0.5347, 0.3139], ["O", 0.2883, 0.5877, 0.3477], ["O", 0.434, 0.7036, 0.4749], ["Dy", 0.674, 0.4541, 0.8561], ["O", 0.6049, 0.8898, 0.2217], ["O", 0.2129, 0.5563, 0.6336], ["O", 0.2556, 0.7893, 0.7068], ["Dy", 0.621, 0.4784, 0.4222], ["Dy", 0.4003, 0.9635, 0.6396], ["O", 0.9237, 0.5157, 0.8563], ["O", 0.0275, 0.8295, 0.3607], ["O", 0.7023, 0.4127, 0.7732], ["Dy", 0.9475, 0.7688, 0.4443], ["O", 0.5612, 0.2119, 0.8605], ["O", 0.9717, 0.9179, 0.2448], ["Dy", 0.656, 0.0672, 0.8666], ["O", 0.9715, 0.2284, 0.2622], ["La", 0.779, 0.6609, 0.7296], ["Dy", 0.38, 0.662, 0.7053], ["O", 0.2721, 0.3521, 0.2607], ["La", 0.9916, 0.5097, 0.5096], ["La", 0.0601, 0.3054, 0.658], ["O", 0.1731, 0.4648, 0.5068], ["La", 0.8059, 0.7326, 0.3091], ["O", 0.5455, 0.5173, 0.5017], ["O", 0.9036, 0.2887, 0.4467], ["O", 0.5886, 0.7198, 0.7466], ["O", 0.859, 0.7588, 0.5269], ["O", 0.7148, 0.9185, 0.8355], ["O", 0.7177, 0.1461, 0.3522], ["Dy", 0.5249, 0.1863, 0.7639], ["O", 0.3263, 0.4353, 0.6976], ["Dy", 0.4881, 0.7431, 0.2907], ["O", 0.4318, 0.4386, 0.3789], ["La", 0.5291, 0.682, 0.8391], ["Dy", 0.3115, 0.5035, 0.4274], ["La", 0.6776, 0.1899, 0.498], ["O", 0.6889, 0.4629, 0.3377], ["O", 0.8088, 0.1386, 0.6704], ["Dy", 0.4213, 0.3109, 0.6615], ["O", 0.9794, 0.7937, 0.6606], ["La", 0.2622, 0.3494, 0.7877], ["O", 0.8349, 0.5205, 0.4462], ["Dy", 0.148, 0.4524, 0.2753], ["Dy", 0.6573, 0.7685, 0.4896], ["O", 0.6149, 0.729, 0.5791], ["La", 0.2019, 0.7571, 0.8085], ["La", 0.0272, 0.2055, 0.5073], ["O", 0.8531, 0.266, 0.5644], ["O", 0.7258, 0.9022, 0.3193], ["O", 0.0449, 0.2785, 0.7487], ["O", 0.534, 0.2518, 0.4432], ["La", 0.1984, 0.7567, 0.3526], ["La", 0.0741, 0.9341, 0.5783], ["O", 0.3276, 0.3444, 0.5865], ["O", 0.6864, 0.125, 0.7812], ["O", 0.6486, 0.4932, 0.6582], ["Dy", 0.7097, 0.57, 0.5741], ["La", 0.3666, 0.5657, 0.5662], ["O", 0.6151, 0.1911, 0.2593], ["O", 0.0004, 0.9993, 0.4568], ["O", 0.013, 0.7729, 0.7774], ["Dy", 0.7488, 0.0861, 0.2671], ["La", 0.1339, 0.9815, 0.727], ["H", 0.5494, 0.8814, 0.1904], ["H", 0.2922, 0.6999, 0.2033], ["H", 0.9463, 0.9004, 0.207], ["H", 0.5696, 0.1837, 0.2251], ["H", 0.9443, 0.2536, 0.9001], ["H", 0.9446, 0.4786, 0.8881], ["H", 0.0968, 0.8066, 0.9159], ["H", 0.4008, 0.8321, 0.9089]]}, "structure_after_r2scan": {"lattice_angstrom": [[11.0, 0.0, 0.0], [-5.5, 9.526, 0.0], [0.0, 0.0, 24.609]], "sites_fractional": [["Mo", 0.1474, 0.703, 0.0576], ["S", 0.8143, 0.3716, 0.9924], ["S", 0.8143, 0.3696, 0.1202], ["Mo", 0.3147, 0.0372, 0.0581], ["S", 0.9802, 0.703, 0.9947], ["S", 0.9803, 0.703, 0.1212], ["Mo", 0.1487, 0.2053, 0.058], ["S", 0.8161, 0.8704, 0.993], ["S", 0.8131, 0.871, 0.1202], ["Mo", 0.3144, 0.537, 0.0567], ["S", 0.9841, 0.2045, 0.9932], ["S", 0.9804, 0.2044, 0.1205], ["Mo", 0.4821, 0.8699, 0.057], ["S", 0.1478, 0.5378, 0.993], ["S", 0.1461, 0.5345, 0.1201], ["Mo", 0.4803, 0.3715, 0.0574], ["S", 0.1485, 0.0386, 0.9948], ["S", 0.1482, 0.0379, 0.1216], ["Mo", 0.6478, 0.7037, 0.0566], ["S", 0.3139, 0.37, 0.9934], ["S", 0.3152, 0.3728, 0.1214], ["Mo", 0.8161, 0.0382, 0.0561], ["S", 0.4813, 0.7029, 0.9931], ["S", 0.4814, 0.7028, 0.1203], ["Mo", 0.6485, 0.2054, 0.0558], ["S", 0.3142, 0.8705, 0.9947], ["S", 0.3158, 0.8695, 0.1212], ["Mo", 0.8138, 0.5364, 0.0572], ["S", 0.4791, 0.2044, 0.9942], ["S", 0.4828, 0.2053, 0.1207], ["Mo", 0.9814, 0.8706, 0.0576], ["S", 0.6472, 0.536, 0.9931], ["S", 0.6476, 0.5379, 0.1208], ["Mo", 0.9804, 0.3699, 0.056], ["S", 0.6483, 0.0373, 0.9928], ["S", 0.65, 0.0404, 0.1188], ["O", 0.7491, 0.7197, 0.41], ["Dy", 0.7242, 0.9591, 0.7365], ["La", 0.3456, 0.8666, 0.494], ["La", 0.7319, 0.978, 0.5974], ["La", 0.2358, 0.0991, 0.4096], ["O", 0.3313, 0.9889, 0.7991], ["O", 0.6225, 0.3204, 0.5607], ["La", 0.3201, 0.1099, 0.8742], ["O", 0.5389, 0.0043, 0.5627], ["O", 0.5487, 0.1743, 0.6748], ["O", 0.272, 0.0355, 0.5089], ["Dy", 0.4186, 0.265, 0.5198], ["O", 0.3491, 0.2112, 0.7432], ["Dy", 0.4937, 0.0764, 0.3363], ["O", 0.2667, 0.0568, 0.6423], ["O", 0.2226, 0.7977, 0.5807], ["O", 0.3412, 0.1478, 0.315], ["Dy", 0.4795, 0.3882, 0.2975], ["La", 0.896, 0.3447, 0.7761], ["O", 0.3039, 0.6275, 0.2273], ["O", 0.3589, 0.9554, 0.4042], ["O", 0.7401, 0.6573, 0.8356], ["O", 0.0742, 0.1443, 0.3574], ["Dy", 0.0821, 0.6458, 0.6473], ["O", 0.1308, 0.7075, 0.4518], ["Dy", 0.132, 0.1252, 0.2778], ["O", 0.8997, 0.9185, 0.7448], ["O", 0.9023, 0.5316, 0.5879], ["La", 0.8532, 0.0294, 0.3956], ["O", 0.5478, 0.8737, 0.6704], ["O", 0.7467, 0.9893, 0.4882], ["O", 0.1381, 0.8622, 0.888], ["O", 0.4509, 0.8461, 0.8768], ["O", 0.1414, 0.1134, 0.8355], ["O", 0.2649, 0.285, 0.4644], ["O", 0.9434, 0.4384, 0.6895], ["O", 0.9962, 0.0868, 0.5918], ["O", 0.8797, 0.229, 0.877], ["Dy", 0.7571, 0.3162, 0.6321], ["O", 0.5941, 0.6065, 0.2693], ["La", 0.8523, 0.3809, 0.364], ["O", 0.4592, 0.4101, 0.8547], ["O", 0.3127, 0.6011, 0.7904], ["La", 0.9306, 0.8881, 0.8373], ["O", 0.4107, 0.8751, 0.3023], ["O", 0.0306, 0.5251, 0.3112], ["O", 0.2998, 0.5797, 0.3455], ["O", 0.4423, 0.6938, 0.4741], ["Dy", 0.6777, 0.4419, 0.8557], ["O", 0.6017, 0.887, 0.2171], ["O", 0.2193, 0.549, 0.6335], ["O", 0.2604, 0.785, 0.7068], ["Dy", 0.6285, 0.4697, 0.4217], ["Dy", 0.408, 0.9569, 0.638], ["O", 0.9222, 0.4996, 0.858], ["O", 0.0357, 0.825, 0.3584], ["O", 0.6988, 0.401, 0.773], ["Dy", 0.9563, 0.7634, 0.4429], ["O", 0.5662, 0.2022, 0.8626], ["O", 0.9743, 0.9104, 0.2431], ["Dy", 0.6588, 0.0593, 0.8653], ["O", 0.9827, 0.2167, 0.2596], ["La", 0.7829, 0.6482, 0.7272], ["Dy", 0.3862, 0.6568, 0.7046], ["O", 0.2816, 0.3395, 0.2573], ["La", 0.9979, 0.5039, 0.5081], ["La", 0.065, 0.2959, 0.6562], ["O", 0.1804, 0.4594, 0.5048], ["La", 0.8122, 0.7218, 0.3094], ["O", 0.5551, 0.5102, 0.5012], ["O", 0.9103, 0.277, 0.4441], ["O", 0.5946, 0.7138, 0.7467], ["O", 0.8674, 0.7482, 0.5249], ["O", 0.7246, 0.9141, 0.8355], ["O", 0.7218, 0.1337, 0.3487], ["Dy", 0.5257, 0.1763, 0.7626], ["O", 0.3383, 0.4321, 0.6971], ["Dy", 0.495, 0.7304, 0.2885], ["O", 0.4423, 0.4338, 0.3767], ["La", 0.5368, 0.6758, 0.8376], ["Dy", 0.3211, 0.4965, 0.4269], ["La", 0.6868, 0.1836, 0.4954], ["O", 0.6964, 0.4553, 0.3357], ["O", 0.8146, 0.1352, 0.6712], ["Dy", 0.426, 0.3029, 0.6609], ["O", 0.9835, 0.783, 0.6592], ["La", 0.2677, 0.3444, 0.7861], ["O", 0.8431, 0.5113, 0.4427], ["Dy", 0.1584, 0.4401, 0.2764], ["Dy", 0.6658, 0.7594, 0.4887], ["O", 0.6248, 0.7234, 0.5778], ["La", 0.2082, 0.7496, 0.8081], ["La", 0.0397, 0.2017, 0.5071], ["O", 0.8625, 0.2581, 0.5637], ["O", 0.7271, 0.8883, 0.317], ["O", 0.0491, 0.2742, 0.7489], ["O", 0.5382, 0.2453, 0.4433], ["La", 0.2015, 0.7448, 0.3532], ["La", 0.0818, 0.9259, 0.5754], ["O", 0.3316, 0.335, 0.5859], ["O", 0.6869, 0.114, 0.7806], ["O", 0.6542, 0.482, 0.6573], ["Dy", 0.7173, 0.5625, 0.5733], ["La", 0.3738, 0.5575, 0.5659], ["O", 0.6242, 0.1727, 0.2538], ["O", 0.0111, 0.9929, 0.4561], ["O", 0.015, 0.7574, 0.7779], ["Dy", 0.7608, 0.0732, 0.2671], ["La", 0.1398, 0.9671, 0.7235], ["H", 0.5272, 0.906, 0.2084], ["H", 0.2832, 0.702, 0.2217], ["H", 0.9317, 0.8975, 0.2078], ["H", 0.5784, 0.1696, 0.22], ["H", 0.9518, 0.2033, 0.8775], ["H", 0.933, 0.4377, 0.8831], ["H", 0.0861, 0.7831, 0.9118], ["H", 0.3983, 0.8284, 0.9101]]}, "definitions": "The barrier for holes is the channel's valence edge less the insulator's, and that for electrons is the insulator's conduction edge less the channel's. By our own rule, the glass's valence edge passes over one filled level for every 20 anions, which in oxides usually puts it 0.2 to 0.7 eV under the highest, and with nitrogen can put it further. Its conduction edge passes over up to as many empty levels that are spread over fewer than ten atoms.", "run_times": ["r²SCAN and HSE06 on the channel in our DFT code, 2 runs (3 to 12 atoms): 8 to 30 s each on 16 vCPUs (AMD EPYC, Intel Xeon).", "melt, quench and vibrations of the glass with PET-MAD, 6 runs (95 atoms): 1,650 to 1,878 s each on 4 vCPUs (AMD EPYC).", "r²SCAN relaxation of the glass in our DFT code, 6 runs (95 atoms): 185 to 616 s each on 16 vCPUs (AMD EPYC, Intel Xeon).", "levels of the glass in our DFT code, once with HSE06 and twice with dielectric-dependent PBE0, 6 runs (95 atoms): 263 to 731 s each on 16 vCPUs (AMD EPYC, Intel Xeon).", "melt and quench of the film with PET-MAD, 16 runs (117 atoms): 627 to 2,096 s each on 4 vCPUs (AMD EPYC, Intel Xeon).", "relaxation of the sheet on the film with PET-MAD and D3, 16 runs (153 atoms): 317 to 634 s each on 4 vCPUs (AMD EPYC).", "r²SCAN+rVV10 relaxation of the stack in our DFT code, 16 runs (153 atoms): 85 to 170 s each on 16 vCPUs (AMD EPYC)."]}